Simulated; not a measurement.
{"formula": "Tl5Br4F", "space_group": "I4/mmm", "property": "refractive index and optical absorption", "method": {"name": "r²SCAN+rVV10 by independent particles, moved to HSE06's gap, without excitons, local fields, phonons or spin–orbit coupling", "program": "dft", "known_error": "In our tests on 54 crystals with direct gaps over 1.2 eV, it missed the refractive index measured below the gap by 3% on average, while Abbe numbers were about a quarter too high, and absorption near the edge was often only half the measured."}, "notes": ["If p, d or f levels of Tl form a band edge, spin–orbit coupling mixes them, which can brighten a weak or forbidden transition, though not one that parity forbids, and can shrink the spread between polarisations.", "The onsets share the error of HSE06's gap. In our tests on ten halides of Tl or Pb, HSE06 without spin–orbit coupling missed the measured gap by 0.3 eV on average, either way.", "In our tests on five halides of Tl or Pb, HSE06's gap with the coupling was 0.4 to 1.0 eV narrower than the measured one.", "Coordinates of k are in the reciprocal axes of the conventional cell.", "The remaining notes are on the crystal's structure and ground state.", "Without spin–orbit coupling, the gap in r²SCAN+rVV10 of a halide of Tl or Pb is typically about 10% too narrow.", "With spin–orbit coupling a gap in r²SCAN+rVV10 is usually too narrow, so it needn't be nearer the real one than the gap without."], "caution": "Some of these results are doubtful; see the notes after them.", "structure": {"cell": {"a": 4.527, "c": 31.713}, "sites": [["Tl", "2a", 0, 0, 0], ["Tl", "4e", 0, 0, 0.2037], ["Tl", "4e", 0, 0, 0.4165], ["Br", "4e", 0, 0, 0.1015], ["Br", "4e", 0, 0, 0.3122], ["F", "2b", 0, 0, 0.5]], "relaxed_in": "r²SCAN+rVV10", "starting_structure": "a calculated one from the Alexandria database"}, "values": {"refractive_index_at_long_wavelengths": 2.22, "electronic_permittivity": 4.93, "refractive_index_at_589_nm": 2.37, "refractive_index_at_589_nm_by_polarisation": {"across c": 2.35, "along c": 2.42}, "birefringence_at_long_wavelengths": 0.023, "birefringence_at_589_nm": 0.062, "abbe_number": null, "onset_of_direct_absorption_at_1_per_μm_eV": 2.46, "onset_above_band_gap_eV": 0.0, "onset_of_direct_absorption_at_10_per_μm_eV": 3.56, "direct_absorption_at_589_nm_per_μm": 0, "efficiency_of_an_ideal_solar_cell_0.5_μm_thick_by_direct_absorption_percent": 12.4}, "ground_state": {"method": "r²SCAN+rVV10", "program": "dft", "energy_above_hull_meV_per_atom": 91, "magnetic_order": "none"}, "notes_on_the_results": {"notes": ["Every transition is moved up by 0.50 eV, which makes the least direct gap 2.46 eV, as in HSE06. That is also its band gap.", "The transition across r²SCAN+rVV10's least direct gap, at the zone-boundary point k = (0.5, 0, 0.5), is weak: its Kane energy 2|p|²/m is 0.46 eV, as a mean over polarisations (0.09 across c and 1.2 along c). The first transition at that point whose mean Kane energy is 1 eV or more lies 0.57 eV higher.", "Some polarisation reaches 1 per μm at 2.46 eV, and at 2.78 eV all of them do, a spread of 0.32 eV. By axis, it is first reached at 2.78 eV across c and 2.46 eV along c.", "Up to 9 eV, the mean ε₂, smoothed by 0.1 eV, has a peak of 8.9 at 5.8 eV.", "The mean index rises by 0.1545 from 656 to 486 nm, for an Abbe number of 8.9, which doesn't count, since the crystal absorbs at or near those wavelengths.", "Sunlight (AM1.5G) offers 6.7 mA/cm² above the band gap of 2.46 eV, of which a film 500 nm thick on a mirror, with no reflection at its front, absorbs 6.2. With only the radiative loss of a perfect absorber with that gap, a film's efficiency would be 12.4%.", "Spin–orbit coupling, which is left out, narrows the least direct gap by 0.20 eV, and may move the onsets by as much."]}, "run_times": {"this_property": ["HSE06 single point with band energies (10 atoms, 25 k-points, bands at 1 k-point): 12 s on 16 vCPUs (Intel Xeon).", "r²SCAN+rVV10 single point with independent-particle optics (10 atoms, 49 k-points, 107 bands, k·p interpolation between the k-points): 74 s on 4 vCPUs (Intel Xeon).", "r²SCAN+rVV10 single point with independent-particle optics (10 atoms, 49 k-points, 1 k-point for the optics, 20 empty bands): 35 s on 4 vCPUs (Intel Xeon).", "Together these used 10 vCPU-minutes."]}}